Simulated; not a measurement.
{"formula": "CuGaTeSe", "space_group": "Cc", "property": "phonon spectrum", "method": {"name": "harmonic phonons by finite displacements in r²SCAN+rVV10", "program": "The DFT code for the forces and phonopy 4.13 for the dynamical matrices, with our own scripts for the force constants, their interpolation and the sums", "known_error": "In our tests of r²SCAN on insulators without moments, the highest optical frequency at Γ, without any longitudinal shift, was typically 1.3% from the measured one (91 crystals) and the entropy at 298 K 1.2% (62), with nine in ten within about 6 and 4%, but one soft polar mode was 30% too low. Those tests had phonopy's usual interpolation, and not this one, which hasn't been tested against measurement. It's least sure for the softest sound waves, which it can make too stiff or too soft, and so for the displacements, above all in layers, chains or molecules."}, "notes": ["The force constants are from frozen waves at 6 distinct wavevectors, on a superlattice that is at least 11 Å across.", "The LO–TO splitting is from Born charges and ε∞ found by perturbation theory with r²SCAN.", "The optical frequencies at Γ are without the shift of the longitudinal modes.", "The sums over the modes are given whether or not the crystal survives to each temperature, and leave out anharmonicity and thermal expansion.", "An instability between the calculated wavevectors could be missed, as could a weak one to a uniform strain.", "The Debye temperature is that of a Debye spectrum with the same mean frequency, and can lie far from the usual one, which rests on the sound waves.", "Wavevectors q are in the reciprocal axes of the conventional cell. After ≡ comes the shortest equivalent one.", "The values leave out spin–orbit coupling.", "The remaining notes are on the crystal's structure and ground state.", "r²SCAN+rVV10 puts Cu's and Ag's filled d levels too high, so such a compound's gap is typically 0.6 to 1.1 eV too narrow, and can close."], "values": {"has_imaginary_modes": false, "highest_frequency_cm-1": 251, "optical_frequencies_at_gamma_cm-1": [62, 62, 80, 84, 85, 89, 151, 151, 159, 160, 171, 172, 174, 190, 198, 207, 214, 222, 225, 233, 238], "highest_longitudinal_frequency_at_gamma_cm-1": 251, "frequencies_at_zone_boundary_cm-1": {"q = (1, 0, 1/2)": [47, 47, 50, 50, 57, 57, 82, 82, 130, 130, 148, 148, 170, 170, 176, 176, 195, 195, 213, 213, 226, 226, 239, 239], "q = (1, 0, 0) ≡ (0, 1, 0)": [47, 47, 49, 51, 57, 57, 81, 83, 128, 131, 145, 151, 168, 172, 176, 181, 190, 198, 207, 216, 227, 230, 234, 241], "q = (1/2, 1/2, 1/2)": [51, 56, 64, 65, 68, 75, 86, 89, 109, 119, 140, 148, 165, 167, 175, 177, 191, 198, 204, 212, 227, 235, 239, 242], "q = (1/2, 1/2, 0)": [52, 56, 63, 66, 69, 72, 88, 89, 108, 115, 142, 148, 165, 170, 173, 177, 194, 196, 209, 210, 229, 231, 236, 244], "q = (0, 0, 1/2)": [53, 53, 57, 57, 63, 63, 70, 70, 108, 108, 156, 156, 172, 172, 177, 177, 196, 196, 210, 210, 232, 232, 242, 242]}, "dispersion_cm-1": {"(ζ, 0, 0)": {"ζ = 0": [0, 0, 0, 62, 62, 80, 84, 85, 89, 151, 151, 159, 160, 171, 172, 174, 190, 201, 213, 214, 222, 231, 236, 238], "ζ = 1/4*": [25, 26, 53, 62, 66, 74, 78, 85, 89, 148, 148, 157, 165, 166, 174, 175, 192, 200, 213, 213, 225, 230, 237, 238], "ζ = 1/2*": [41, 42, 60, 62, 65, 77, 81, 84, 99, 141, 142, 147, 166, 170, 175, 177, 195, 196, 211, 213, 228, 229, 237, 239], "ζ = 3/4*": [47, 47, 56, 60, 62, 63, 78, 78, 130, 135, 136, 149, 166, 171, 175, 180, 191, 199, 208, 214, 229, 229, 235, 240], "ζ = 1": [47, 47, 49, 51, 57, 57, 81, 83, 128, 131, 145, 151, 168, 172, 176, 181, 190, 198, 207, 216, 227, 230, 234, 241]}, "(0, ζ, 0)": {"ζ = 0": [0, 0, 0, 62, 62, 80, 84, 85, 89, 151, 151, 159, 160, 171, 172, 174, 191, 197, 207, 214, 225, 230, 233, 246], "ζ = 1/4*": [19, 25, 42, 62, 66, 74, 83, 86, 90, 146, 148, 161, 165, 168, 171, 174, 192, 198, 206, 214, 227, 230, 233, 245], "ζ = 1/2*": [35, 48, 59, 61, 68, 76, 79, 85, 88, 142, 146, 157, 166, 168, 173, 175, 192, 199, 205, 213, 227, 231, 233, 243], "ζ = 3/4*": [47, 51, 52, 59, 61, 64, 71, 89, 108, 143, 146, 149, 167, 171, 174, 180, 190, 199, 206, 215, 226, 232, 233, 241], "ζ = 1": [47, 47, 49, 51, 57, 57, 81, 83, 128, 131, 145, 151, 168, 172, 176, 181, 190, 198, 207, 216, 227, 230, 234, 241]}, "(0, 0, ζ)": {"ζ = 0": [0, 0, 0, 62, 62, 81, 84, 85, 89, 151, 151, 159, 160, 171, 172, 175, 190, 201, 210, 214, 222, 226, 238, 245], "ζ = 1/8*": [17, 17, 29, 62, 62, 79, 81, 83, 87, 152, 152, 160, 162, 162, 175, 177, 190, 201, 210, 213, 223, 227, 238, 245], "ζ = 1/4*": [33, 33, 55, 61, 61, 74, 75, 78, 81, 146, 154, 155, 165, 167, 174, 179, 192, 200, 210, 212, 226, 230, 240, 244], "ζ = 3/8*": [46, 46, 58, 58, 67, 68, 70, 74, 86, 129, 156, 156, 169, 172, 174, 179, 194, 198, 210, 211, 230, 232, 241, 243], "ζ = 1/2": [53, 53, 57, 57, 63, 63, 70, 70, 108, 108, 156, 156, 172, 172, 177, 177, 196, 196, 210, 210, 232, 232, 242, 242]}}, "density_of_states": {"bin_width_cm-1": 20, "percent_of_modes": [0, 1, 11, 15, 7, 2, 5, 8, 17, 9, 8, 13, 4]}, "mean_frequency_cm-1": 145, "mean_frequency_by_element_cm-1": {"Cu": 127, "Ga": 168, "Te": 124, "Se": 161}, "debye_temperature_of_the_mean_frequency_K": 278, "widest_gap_cm-1": 9, "branch_groups": [{"branches": 16, "range_cm-1": [0, 181], "kinetic_energy_percent": {"Cu": 33, "Te": 32, "Se": 19, "Ga": 16}}, {"branches": 8, "range_cm-1": [190, 251], "kinetic_energy_percent": {"Ga": 43, "Se": 36, "Te": 12}}], "zero_point_energy_meV_per_atom": 27.0, "vibrational_free_energy_meV_per_atom": {"50 K": 26, "100 K": 21, "200 K": -2, "298 K": -36, "600 K": -184, "1000 K": -439}, "vibrational_entropy_J_per_K_mol_atoms": {"50 K": 5.4, "100 K": 14.5, "200 K": 28.6, "298 K": 37.8, "600 K": 54.8, "1000 K": 67.5}, "isochoric_heat_capacity_J_per_K_mol_atoms": {"50 K": 9.1, "100 K": 17.3, "200 K": 22.5, "298 K": 23.8, "600 K": 24.6, "1000 K": 24.8}, "isochoric_specific_heat_at_298_K_J_per_g_K": 0.28, "mean_on_site_force_constant_N_per_m": {"Cu": 71, "Ga": 137, "Te": 142, "Se": 141}, "rms_displacement_along_one_axis_at_298_K_Å": {"Cu": 0.124, "Ga": 0.103, "Te": 0.097, "Se": 0.097}, "rms_displacement_along_one_axis_at_0_K_Å": {"Cu": 0.052, "Ga": 0.044, "Te": 0.038, "Se": 0.042}, "rms_displacement_by_axis_at_298_K_Å": {"Cu": {"a": 0.124, "b": 0.124, "c": 0.122}, "Ga": {"a": 0.103, "b": 0.104, "c": 0.101}, "Te": {"a": 0.096, "b": 0.096, "c": 0.099}, "Se": {"a": 0.097, "b": 0.097, "c": 0.095}}}, "structure": {"cell": {"a": 8.189, "b": 8.187, "c": 7.026, "beta": 125.01}, "sites": [["Cu", "4a", 0, 0.138, 0], ["Ga", "4a", 0.0242, 0.3854, 0.4995], ["Te", "4a", 0.1337, 0.1195, 0.7503], ["Se", "4a", 0.1417, 0.3725, 0.2492]], "relaxed_in": "r²SCAN+rVV10", "starting_structure": "a calculated one from the Open Quantum Materials Database"}, "ground_state": {"method": "r²SCAN+rVV10", "program": "dft", "energy_above_hull_meV_per_atom": 14, "magnetic_order": "none"}, "notes_on_the_results": {"notes": ["For the interpolation, each force constant, apart from the dipoles' part, which is summed by Ewald's method, is shared among its pair's periodic images, with weights that fall as the seventh power of their distance, and the shares are then adjusted to meet Born and Huang's conditions of rotational invariance and zero stress. That leaves the modes at the superlattice's own wavevectors as they were calculated.", "The zone's boundary is listed only where a wave doubles the cell. The softest mode there has 40% of its kinetic energy on Te, 29% on Cu, 16% on Se and 14% on Ga. Cu moves furthest.", "The dispersion's lines are in the reciprocal axes of the conventional cell, and run from Γ up to the wave that doubles the primitive cell. A point with * is interpolated, which is least sure for the lowest branches, and can make a real mode imaginary, or an imaginary one real. At ζ = 0 the longitudinal modes have their shift for that direction."]}, "run_times": {"this_property": ["r²SCAN+rVV10 single point, 111 runs: from 16 s (8 atoms, 288 k-points) to 82 s (16 atoms, 144 k-points) on 16 vCPUs, summing to 80 min.", "r²SCAN DFPT permittivity and Born charges with their ground state (8 atoms, 200 k-points, further k-points of its own for the field's response): 4.3 min on 16 vCPUs (AMD EPYC).", "phonopy, phonon spectrum and thermal properties from given force constants (8 atoms): 2 s on 4 vCPUs (AMD EPYC).", "phonopy, phonon spectrum and thermal properties from given force constants (8 atoms): 11 s on 1 vCPU (Intel Xeon).", "phonopy, phonon density of states from given force constants (8 atoms): 4 s on 1 vCPU (Intel Xeon).", "phonopy, phonon dispersion from given force constants (8 atoms): 1 s on 1 vCPU (Intel Xeon).", "Together these used 23 vCPU-hours."]}}